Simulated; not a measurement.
{"formula": "KTeO2Br", "space_group": "P2_1/m", "property": "electric field gradients and quadrupole couplings", "method": {"name": "r²SCAN", "program": "dft", "known_error": "In our tests on 74 crystals, 83 quadrupole couplings of various elements lay typically 10% from the measured ones, and within 25% four times in five, though small ones can be far off."}, "notes": ["The gradients are for atoms at rest. Vzz is the tensor's principal value of largest size. A coupling is the size of eQVzz/h, for the isotope's tabulated quadrupole moment Q (Stone, IAEA, INDC(NDS)-0833, 2021). A site's number counts its element's sites in the structure's order.", "Spin–orbit coupling is left out, which can move the gradients at and beside Te. In our tests it moved some heavy elements' by next to nothing, and Bi's in Bi₂Se₃ by over half.", "The remaining notes are on the crystal's structure and ground state.", "The gap in r²SCAN is typically 20 to 30% too narrow, by our tests.", "With spin–orbit coupling a gap in r²SCAN is usually too narrow, so it needn't be nearer the real one than the gap without."], "structure": {"cell": {"a": 7.172, "b": 4.147, "c": 7.912, "beta": 99.08}, "sites": [["K", "2e", 0.207, 0.25, 0.4183], ["Te", "2e", 0.1532, 0.25, 0.9184], ["Br", "2e", 0.5221, 0.25, 0.7591], ["O", "2e", 0.0279, 0.25, 0.701], ["O", "2e", 0.933, 0.25, 0.0537]], "relaxed_in": "r²SCAN", "starting_structure": "a calculated one from the Alexandria database"}, "values": {"sites": {"K": {"Vzz_1e21_V_per_m2": -0.56, "asymmetry": 0.56, "isotope": "39K", "quadrupole_coupling_size_MHz": 0.811, "highest_NQR_line_MHz": 0.426}, "Te": {"Vzz_1e21_V_per_m2": -62.6, "asymmetry": 0.38}, "Br": {"Vzz_1e21_V_per_m2": 9.58, "asymmetry": 0.01, "Vzz_axis": "towards a neighbouring Te", "isotope": "79Br", "quadrupole_coupling_size_MHz": 71.5, "highest_NQR_line_MHz": 35.8}, "O1": {"Vzz_1e21_V_per_m2": 11.7, "asymmetry": 0.04, "isotope": "17O", "quadrupole_coupling_size_MHz": 7.23, "highest_NQR_line_MHz": 2.17}, "O2": {"Vzz_1e21_V_per_m2": -10.9, "asymmetry": 0.16, "isotope": "17O", "quadrupole_coupling_size_MHz": 6.72, "highest_NQR_line_MHz": 2.01}}}, "ground_state": {"method": "r²SCAN", "program": "dft", "energy_above_hull_meV_per_atom": 82, "magnetic_order": "none"}, "notes_on_the_results": {"notes": ["By Löwdin's projections, Br's p orbital along the axis of Vzz holds 1.83 electrons, and the two across it 1.93 each on average. These counts move charge from anions to cations, so they compare only between sites with like neighbours, and to about 0.03 electron. In our tests an imbalance of under 0.2 electron followed the gradient poorly."]}, "run_times": {"this_property": ["r²SCAN single point with electric field gradients (10 atoms, 168 k-points): 8 s on 4 vCPUs (AMD EPYC).", "r²SCAN single point (10 atoms, 168 k-points): 10 s on 4 vCPUs (AMD EPYC).", "Together these used 72 vCPU-seconds."]}}